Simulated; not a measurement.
{"formula": "VIrPtZn", "space_group": "P4mm", "property": "magnetocrystalline anisotropy and orbital moments", "method": {"name": "r²SCAN with spin–orbit coupling, in the projected form, by second variation, summed by tetrahedra", "program": "dft", "known_error": "On 20 ferromagnetic metals in our tests, given their measured structures and orders, it had the measured easy direction for 16 and the anisotropy constant within a factor of two for 10, but another order can reverse its sign. r²SCAN has no unique form for spins that can tilt. On 60 random magnets with small cells, in the DFT code but with smearing, older PAW data and coarser k-meshes, the spin–orbit part in its multicollinear form, which we trust less, differed from the projected form's by a median of 21%, and had the other sign for 6. In the projected form, second variation came within 10% of self-consistent runs for 56 of the 58 of those that had both."}, "notes": ["With so heavy an element, second variation can be a third off a self-consistent result.", "The anisotropy is for 0 K, and includes the dipolar energy. We haven't tested the orbital moments against measurements.", "The remaining notes are on the crystal's structure and ground state.", "r²SCAN can give a metal moments that are too large, or that the real one lacks, and can choose the wrong order."], "structure": {"cell": {"a": 2.808, "c": 7.106}, "sites": [["V", "1a", 0, 0, 0], ["Ir", "1b", 0.5, 0.5, 0.2287], ["Pt", "1b", 0.5, 0.5, 0.7385], ["Zn", "1a", 0, 0, 0.4825]], "relaxed_in": "r²SCAN", "starting_structure": "a calculated one from the Alexandria database"}, "values": {"anisotropy_constant_MJ_per_m3": 2.53, "anisotropy_energy_meV_per_magnetic_atom": 0.89, "easy_axis": "c", "direction_is_clear_of_the_k_point_error": true, "orbital_moments_μB": {"spins along c": {"V": 0.055, "Ir": 0.006, "Pt": 0.009}, "spins along a": {"V": 0.028, "Ir": 0.031, "Pt": 0.011}}}, "ground_state": {"method": "r²SCAN", "program": "dft", "energy_above_hull_meV_per_atom": 47, "magnetic_order": "antiferromagnetic"}, "notes_on_the_results": {"notes": ["In the calculated order, spins are parallel out to 6.28 Å, and opposed in all of the V–V pairs at 7.11 Å and in all at 7.64 Å. The real crystal's pattern can be another.", "Spin–orbit coupling is added to the collinear state by second variation. In r²SCAN the spin moments within atomic spheres are V ±0.98, Ir ±0.08 μB.", "The easy axis is c. Spins at right angles to it, along a, cost 0.89 meV per magnetic atom more, so K = 2.53 MJ/m³, to within about 0.05 from the k-points and how they are summed.", "In meV per magnetic atom, the energy along a less that along c is made of +0.89 from spin–orbit coupling in second variation with smearing, +0.02 from removing the smearing and −0.02 from the dipolar fields between the atoms (without a sample's shape). Half the change in each element's spin–orbit energy is V −0.15, Ir +0.46, Pt +0.53, Zn −0.01. That splits what two elements cause together equally between them, and would add up to the first part if second order were exact.", "Orbital moments are means over a site's atoms, projected on orthogonalised (Löwdin) atomic orbitals, in second variation, and positive where parallel to the atom's spin.", "The dipolar part is summed over the spin density of the run without spin–orbit coupling. It leaves out each atom's field on itself, taking an atom to be all the points that lie nearest to it.", "In its projected form, r²SCAN sees the spin density only along the direction that is being tested, so a tilt of the spins away from that direction has no exchange field.", "The finest k-mesh has 13,689 points. The directions' energies are summed on it by tetrahedra, which have no smearing but converge more slowly with the k-mesh. The density, the spin and orbital moments and the elements' shares have a Gaussian smearing of 0.1 eV. The PAW data and the cutoff, of 627 eV, are the defaults of the DFT code."]}, "run_times": {"this_property": ["r²SCAN single point (8 atoms, 507 k-points, spin-polarised): 19 s on 4 vCPUs (Intel Xeon).", "NumPy and SciPy, dipolar sum over the spin density: 2 s on 4 vCPUs (Intel Xeon).", "r²SCAN single point with force-theorem magnetic anisotropy, continued from the converged state, 2 runs (8 atoms, 507 k-points, spin-polarised): 5.2 min (4,056-point k-mesh for the non-self-consistent bands) and 13 min (13,689-point k-mesh for the non-self-consistent bands) on 4 vCPUs (Intel Xeon).", "Together these used 73 vCPU-minutes."]}}